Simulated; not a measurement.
{"conductor": "RuAl (CsCl type)", "grain_boundary": "asymmetric 27.8° boundary (2 -8 7)/(-10 4 1) (Σ13)", "series": ["Asymmetric high-angle grain boundaries in RuAl (CsCl type)", "The asymmetric 27.8° boundary (2 -8 7)/(-10 4 1) (Σ13) in cubic conductors"], "method_of_the_energies": "Plane-wave PAW DFT in our DFT code, at 0 K, without vibrations or spin–orbit coupling. The periodic cell has 224 atoms, and two boundaries about 16 Å apart, which an inversion makes alike. r²SCAN relaxed its atoms (to 0.015 eV/Å, on a coarser mesh, and without the program's test for saddles) and its third vector. The energies are single points on a mesh of 22 k-points in the whole zone, in a single layer along the normal, with a Gaussian smearing of 0.15 eV extrapolated to none, and with the search for lower electronic states on. Those in PBEsol and RPBE are on r²SCAN's structures, scaled evenly to each method's own bulk volume. The plane waves fade out smoothly around 450 eV in r²SCAN, 450 eV in PBEsol and 450 eV in RPBE. The boundary's energy is the excess over the perfect crystal, on the same k-points in the plane, so that much of their error cancels.", "method_of_the_resistance": "Landauer transmission at zero bias between two semi-infinite perfect crystals, from plane-wave PAW DFT in our DFT code, in r²SCAN, PBEsol and LAK (the meta-GGA of Lebeda, Aschebrock and Kümmel), all on one structure. The junction's potential comes from a slab of 331 atoms, with about 15 Å or more of each crystal, k-points that span 38 Å or more, a Gaussian smearing of 0.1 eV and no search for lower electronic states. Each crystal's potential comes from a bulk run of its own. The plane waves fade out smoothly around 450 eV in r²SCAN, 360 eV in PBEsol and 570 eV in LAK. The conductance per area, G, is averaged over the electrons' energies at 300 K, with the atoms at rest, and is summed over 62 inequivalent k-points in r²SCAN, on a fixed mesh of 12×10. With G₁ and G₂ the perfect crystals' ballistic conductances, the specific resistance is 1/G − (1/G₁ + 1/G₂)/2, a formula that takes the arriving electrons' directions to be randomised. 1 fΩ m² is 10⁻¹⁵ Ω m². The junction is one boundary of the periodic cell, cut midway to the next on each side, and not relaxed again. The program's second, refined self-consistent run was left out.", "structure_found_by": "Learned potentials only proposed the structures. 4 independent searches, and one more from their best, made 16,049 trials on the learned NEP89 and PET-MAD-XS, many with annealing, that varied the grains' slide and the boundary's number of atoms, and exchanged unlike atoms, at the crystal's own composition. The learned PET-MAD ranked the best, and another learned potential annealed the lowest again. r²SCAN relaxed 14 candidates, and this is the lowest that ended soundly, as the relaxation's mesh ranked them. No larger repeat was tried, and the search kept the boundary to a layer about 10 Å thick.", "tests": "These tests began from our usual meshes, which have a single layer of k-points along the normal. We tested one randomly drawn high-angle boundary in each of nine conductors, in r²SCAN. Grains about 1.7 times as thick changed the energy by at most 3%. Outside MoSi2, they changed the resistance by 4% in Cu and by under 2% in the rest. In six, 18 Å of each crystal in place of 11, and a finer sum over k-points, each changed the resistance by under 1%. MoSi2's changed by 7% with a longer slab and by 2% with a finer sum. Searches twice as long, from other seeds, changed the energy by at most 1.9% for eight boundaries in elemental metals and eight in compounds, but two of their resistances by 5 and 9%. For one boundary each in CoAl, RhAl, IrAl, NiSi and NiSi2, 22 Å of each crystal in place of 15 changed the resistance by at most 0.4%, though a crystal's potential had strayed by up to 0.5 eV. On 15 ordered grain boundaries in 11 conductors, 25 Å of each crystal in the slab changed the resistance by at most 0.5%. As a second code, SIESTA with TBtrans repeated 21 of our smaller general boundaries and faults in PBEsol, on the same structures and by the same formula. Of those, 9 had guests, and all were drawn at random. Our DFT code's whole resistance differed from SIESTA's by a median 0.9%, and by at most 19%.", "lab_check": "We found no usable measurement of the resistance of a boundary or fault in such a compound. On elemental metals' clean boundaries this method missed its lab check, as in earlier studies, since real polycrystals resisted up to several times as much. These energies haven't been compared with measurements.", "geometry": {"chosen": "At random, from the boundaries with unlike planes on the two sides that fit a small periodic cell, are turned by over 15° and lie over 10° from a symmetric one, leaving out those near Σ3 to Σ11. It stands for a general boundary, but isn't a draw from a real film's.", "lower grain": {"plane": "(2 -8 7)", "along_x": "[-1 -2 -2]"}, "upper grain": {"plane": "(-10 4 1)", "along_x": "[-1 -2 -2]"}, "disorientation_deg": 27.8, "that_smallest_equivalent_rotation's_axis_from_the_boundary's_normal_deg": 46, "sigma": 13, "largest_strain_of_either_grain_in_the_plane_percent": 0.0, "r²SCAN_lattice_constants_A": [2.983, 2.983, 2.983]}, "doubts": ["Some of these results are doubtful; see the notes after them."], "energy_J_m2": {"r²SCAN": 1.78, "PBEsol": 1.77, "RPBE": 1.58}, "resistance": {"r²SCAN": {"specific_resistance_fOhm_m2": 1.45, "conductance_per_fOhm_m2": 0.4549, "perfect_crystal's_ballistic_conductance_per_fOhm_m2": {"lower grain": 1.37, "upper grain": 1.32}, "percent_of_channels_reflected": {"lower grain": 66.8, "upper grain": 65.5}, "percent_that_must_reflect_for_want_of_a_channel_at_the_same_wavevector_of_this_cell": {"lower grain": 6.0, "upper grain": 2.0}, "change_in_the_resistance_on_every_other_k_point_percent": -0.2}, "PBEsol": {"specific_resistance_fOhm_m2": 1.4, "conductance_per_fOhm_m2": 0.4667, "perfect_crystal's_ballistic_conductance_per_fOhm_m2": {"lower grain": 1.37, "upper grain": 1.33}, "percent_of_channels_reflected": {"lower grain": 65.9, "upper grain": 64.8}, "percent_that_must_reflect_for_want_of_a_channel_at_the_same_wavevector_of_this_cell": {"lower grain": 5.0, "upper grain": 2.0}, "change_in_the_resistance_on_every_other_k_point_percent": -0.2}, "LAK": {"specific_resistance_fOhm_m2": 1.53, "conductance_per_fOhm_m2": 0.4392, "perfect_crystal's_ballistic_conductance_per_fOhm_m2": {"lower grain": 1.37, "upper grain": 1.31}, "percent_of_channels_reflected": {"lower grain": 67.9, "upper grain": 66.5}, "percent_that_must_reflect_for_want_of_a_channel_at_the_same_wavevector_of_this_cell": {"lower grain": 6.0, "upper grain": 2.0}, "change_in_the_resistance_on_every_other_k_point_percent": 0.0}}, "its_range_across_methods_as_percent_of_their_mean": 8.9, "resistivity_that_one_such_boundary_across_a_line_every_10_nm_would_add_uOhm_cm": {"r²SCAN": 14.5, "PBEsol": 14.0, "LAK": 15.3}, "resistance_over_that_of_a_wall_that_scatters_every_electron_at_random": {"r²SCAN": 2.0, "PBEsol": 1.9, "LAK": 2.0}, "copper_by_the_same_methods": {"of": "the same boundary", "specific_resistance_fOhm_m2": {"r²SCAN": 0.178, "PBEsol": 0.178, "LAK": 0.182}, "this_one's_over_that": {"r²SCAN": 8.1, "PBEsol": 7.9, "LAK": 8.4}}, "another_form_of_this_boundary": {"about": "In r²SCAN, the highest form on which one of the searches ended, as the relaxation's mesh ranked them.", "energy_J_m2": 1.81, "specific_resistance_fOhm_m2": 1.18}, "the_boundary": {"about": "In r²SCAN, against the perfect crystal with as many atoms. An atom is disturbed if its dozen or so nearest neighbours lie, as a root mean square, over 0.26 Å from their places on either side, where one of the wrong element counts as missing.", "repeat's_area_A2": 96.2, "excess_volume_A3_per_A2": 0.34, "disturbed_atoms_per_nm2": 39.5, "thickness_of_their_layer_A": 5.5, "change_in_pairs_within_2.78_A_per_nm2": {"Al–Al": 10.4, "Al–Ru": -35.3, "Ru–Ru": 12.5}, "shortest_distances_A": {"Al–Al": {"here": 2.47, "in_the_bulk": 2.98}, "Al–Ru": {"here": 2.37, "in_the_bulk": 2.58}, "Ru–Ru": {"here": 2.49, "in_the_bulk": 2.98}}, "roomiest_hole's_distance_to_its_atoms_A": {"here": 2.17, "in_the_bulk": 1.67}}, "structure": {"repeat_in_the_plane_A": [[8.9491, 0.0, 0.0], [2.983, 10.7555, 0.0]], "lower_crystal": {"fills_the_heights_below_A": -0.069, "vectors_A": [[-8.9491, 0.0, 0.0], [-2.983, -10.7555, 0.0], [3.9774, 1.3789, 0.2758]], "atoms_A": [["Ru", -1.491, -5.378, 0.0], ["Al", -3.977, -4.688, 0.138]]}, "atoms_between_A": [["Ru", 1.492, 5.378, 0.0], ["Al", 7.956, 6.059, 0.147], ["Ru", 5.472, 6.759, 0.274], ["Al", 2.987, 7.443, 0.41], ["Ru", 9.448, 8.133, 0.532], ["Al", 6.963, 8.823, 0.703], ["Ru", 4.477, 9.512, 0.831], ["Al", 10.938, 10.205, 0.966], ["Ru", 5.468, 0.147, 1.086], ["Al", 2.988, 0.822, 1.254], ["Ru", 0.502, 1.51, 1.375], ["Al", 6.961, 2.208, 1.521], ["Ru", 4.471, 2.913, 1.649], ["Al", 1.989, 3.584, 1.8], ["Ru", 8.45, 4.271, 1.941], ["Al", 5.968, 4.971, 2.078], ["Ru", 3.495, 5.655, 2.212], ["Al", 9.953, 6.339, 2.317], ["Ru", 7.455, 7.03, 2.49], ["Al", 4.98, 7.722, 2.648], ["Ru", 2.506, 8.413, 2.751], ["Al", 8.958, 9.1, 2.836], ["Ru", 6.465, 9.788, 3.059], ["Al", 3.986, 10.482, 3.197], ["Ru", 7.459, 0.413, 3.3], ["Al", 4.965, 1.135, 3.417], ["Ru", 2.495, 1.786, 3.593], ["Al", 8.959, 2.449, 3.711], ["Ru", 6.443, 3.18, 3.86], ["Al", 3.958, 3.896, 4.051], ["Ru", 1.488, 4.55, 4.116], ["Al", 7.934, 5.252, 4.304], ["Ru", 5.472, 5.925, 4.438], ["Al", 2.985, 6.635, 4.557], ["Ru", 9.439, 7.312, 4.618], ["Al", 6.929, 7.993, 4.878], ["Ru", 4.481, 8.696, 5.02], ["Al", 10.948, 9.39, 5.061], ["Ru", 8.448, 10.08, 5.139], ["Al", 5.964, 10.723, 5.451], ["Ru", 0.518, 0.653, 5.582], ["Al", 6.961, 1.36, 5.633], ["Ru", 4.464, 2.085, 5.786], ["Al", 1.989, 2.755, 5.882], ["Ru", 8.399, 3.4, 5.989], ["Al", 5.912, 4.152, 6.241], ["Al", 9.88, 5.555, 6.341], ["Ru", 3.418, 4.961, 6.465], ["Al", 5.005, 6.918, 6.708], ["Al", 8.917, 8.293, 6.737], ["Ru", 7.44, 6.235, 6.785], ["Ru", 2.446, 7.706, 6.976], ["Al", 5.063, 0.219, 7.328], ["Al", 4.066, 9.627, 7.451], ["Ru", 6.504, 8.911, 7.517], ["Ru", 10.506, 10.288, 7.549], ["Al", 8.926, 1.644, 7.829], ["Ru", 2.562, 0.991, 7.855], ["Al", 3.905, 3.167, 8.029], ["Ru", 1.34, 3.777, 8.118], ["Ru", 6.406, 2.172, 8.121], ["Al", 7.837, 4.22, 8.181], ["Al", 1.971, 6.205, 8.786], ["Ru", 5.581, 4.831, 8.888], ["Ru", 8.971, 8.635, 9.083], ["Ru", 4.372, 6.999, 9.113], ["Al", 7.051, 10.652, 9.561], ["Ru", 2.495, 8.817, 9.597], ["Al", 7.066, 6.793, 9.71], ["Ru", 6.612, 0.258, 9.871], ["Al", 2.164, 2.311, 9.875], ["Al", 9.335, 4.587, 10.198], ["Ru", 4.69, 2.343, 10.229], ["Al", 5.078, 9.005, 10.362], ["Ru", 2.825, 4.657, 10.515], ["Al", 0.134, 0.328, 10.701], ["Ru", 9.596, 6.946, 10.845], ["Al", 7.108, 2.675, 10.881], ["Ru", 7.576, 8.951, 11.186], ["Al", 5.135, 4.779, 11.348], ["Ru", 2.609, 0.486, 11.416], ["Al", 3.156, 6.996, 11.518], ["Ru", 9.582, 2.692, 11.713], ["Ru", 7.594, 4.988, 11.816], ["Al", 10.093, 9.238, 11.835], ["Ru", 5.667, 7.178, 12.059], ["Al", 5.104, 0.618, 12.102], ["Al", 3.154, 2.871, 12.39], ["Ru", 3.597, 9.321, 12.435], ["Al", 10.135, 5.064, 12.673], ["Ru", 7.577, 0.822, 12.68], ["Al", 8.116, 7.224, 12.969], ["Ru", 5.628, 2.986, 13.004], ["Al", 6.045, 9.468, 13.249], ["Ru", 3.639, 5.221, 13.324], ["Al", 1.105, 0.883, 13.492], ["Ru", 10.596, 7.408, 13.59], ["Al", 8.068, 3.152, 13.717], ["Ru", 8.572, 9.598, 13.857], ["Al", 6.112, 5.344, 13.963], ["Ru", 3.607, 1.059, 14.15], ["Al", 4.155, 7.541, 14.223], ["Ru", 1.622, 3.256, 14.422], ["Al", 11.06, 9.782, 14.516], ["Ru", 8.583, 5.452, 14.692], ["Al", 6.1, 1.193, 14.806], ["Ru", 6.593, 7.66, 14.971], ["Al", 4.118, 3.404, 15.085], ["Ru", 4.579, 9.866, 15.277], ["Al", 2.124, 5.607, 15.375], ["Ru", 8.568, 1.341, 15.519], ["Al", 9.086, 7.814, 15.649], ["Ru", 6.596, 3.539, 15.788]], "upper_crystal": {"fills_the_heights_above_A": 15.857, "vectors_A": [[-8.9491, 0.0, 0.0], [-2.983, -10.7555, 0.0], [-1.9887, 2.2063, 0.2758]], "atoms_A": [["Ru", -5.337, -7.217, 15.788], ["Al", -7.822, -7.355, 15.099]]}}, "notes_on_the_results": {"doubts": ["Fewer than two of the independent searches ended on a form that r²SCAN puts within 0.03 J/m² of this one, so a lower one may well exist.", "In r²SCAN another form, within 0.03 J/m² of this one, resists 19% less."]}, "run_times": ["r²SCAN relaxation of the bulk, in our DFT code (2 atoms): 8 s on 16 vCPUs (AMD EPYC).", "search for the boundary's low forms, on the learned potentials NEP89, PET-MAD-XS and PET-MAD, 5 runs: 5,456 to 5,523 s each on 32 vCPUs (AMD EPYC).", "anneals by molecular dynamics, and relaxations with a learned potential, and not DFT, 3 runs (214 to 224 atoms): 294 to 752 s each on one shared H100.", "r²SCAN relaxation of a form of the boundary, in our DFT code, 14 runs (214 to 224 atoms): 12 to 18 s each on one H100.", "r²SCAN single points of the grains' perfect crystals, in our DFT code, 2 runs (2 atoms): 9 to 14 s each on one H100.", "r²SCAN single point of the bicrystal, in our DFT code, 2 runs (218 to 224 atoms): 90 to 133 s each on one H100.", "PBEsol relaxation of the bulk, in our DFT code (2 atoms): 6 s on 16 vCPUs (AMD EPYC).", "PBEsol single point of the bicrystal, in our DFT code (224 atoms): 44 s on one H100.", "PBEsol single points of the grains' perfect crystals, in our DFT code (2 atoms): 16 s on one H100.", "RPBE relaxation of the bulk, in our DFT code (2 atoms): 6 s on 16 vCPUs (AMD EPYC).", "RPBE single point of the bicrystal, in our DFT code (224 atoms): 53 s on one H100.", "RPBE single points of the grains' perfect crystals, in our DFT code (2 atoms): 15 s on one H100.", "r²SCAN transmission in our DFT code, 2 runs (328 to 331 atoms): 203 to 222 s each on one H100.", "PBEsol transmission in our DFT code (331 atoms): 174 s on one H100.", "LAK transmission in our DFT code (331 atoms): 281 s on one H100."]}